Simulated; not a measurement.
{"formula": "Ti3Mo2Ir", "space_group": "Cmmm", "property": "orbital make-up of the electronic states", "method": {"name": "r²SCAN, with Löwdin's projections of the states", "program": "our DFT code", "known_error": "In our tests on 61 crystals, our DFT code and VASP agreed within 0.05 eV on a centre and 1 point on a share nine times in ten, but another choice of orbitals often changes a share by 10 to 60% of itself, and typically moves a centre by 0.1 eV, or by 0.3 for an early metal's d and 0.7 for a metal's p."}, "notes": ["Our DFT code projects the states on free atoms' orbitals, made orthogonal by Löwdin's method, and our own script averages over energy, so counts and shares are approximate.", "A shell's centre is the mean energy of the middle 80% of its filled states, over all its element's atoms, and its marks are the means around their 10% and 90% points. Its count includes its share of the bonds, so a formally empty shell has one too.", "Energies are from the Fermi level, and states are counted down to −12 eV, or −17 for Ti 3d and Mo 4d. A shell may have gaps between its marks, so its centre is a mean and needn't be a level. Weight in a distant band can pull a mark far out, and the centre too.", "Densities of states are of both spins, and are converged to about 5%, except beside narrow peaks and in dips. Those at the Fermi level are averaged over about 0.1 eV, so beside a steep edge they take in its tail.", "The rest of the states lies in shells that aren't named, such as most elements' outer s, or in no orbital, as between the atoms. Most metals' empty p shells aren't projected on, so their neighbours' counts and shares take in part of that weight.", "These states are calculated without spin–orbit coupling, which would split Ir 5d."], "values": {"filled_shells": {"Ti 3d": {"electrons_per_atom": 2.8, "centre_eV": -1.76, "lower_mark_eV": -4.0, "upper_mark_eV": -0.3}, "Mo 4d": {"electrons_per_atom": 5.5, "centre_eV": -1.73, "lower_mark_eV": -3.6, "upper_mark_eV": -0.4}, "Ir 5d": {"electrons_per_atom": 7.9, "centre_eV": -3.37, "lower_mark_eV": -4.5, "upper_mark_eV": -1.6}}, "states_at_the_fermi_level_per_eV_per_atom": 0.84, "mean_states_per_eV_per_atom_in_ranges_from_the_fermi_level": {"−1.5 to 0 eV": 1.19, "−0.3 to 0 eV": 1.12, "0 to 0.3 eV": 0.73, "0 to 1.5 eV": 0.56}, "shares_at_the_fermi_level_percent": {"Ti 3d": 40, "Mo 4d": 39, "Ir 5d": 4, "the rest": 17}, "states_at_the_fermi_level_per_eV_per_atom_of_its_element": {"Ti 3d": 0.67, "Mo 4d": 0.98, "Ir 5d": 0.21}}, "structure": {"cell": {"a": 4.476, "b": 13.285, "c": 3.085}, "sites": [["Ti", "2a", 0, 0, 0], ["Ti", "4i", 0, 0.3338, 0], ["Mo", "4j", 0, 0.1665, 0.5], ["Ir", "2c", 0.5, 0, 0.5]], "relaxed_in": "r²SCAN", "starting_structure": "a calculated one from the Alexandria database"}, "ground_state": {"method": "r²SCAN", "program": "our DFT code", "energy_above_hull_meV_per_atom": 49, "magnetic_order": "none"}, "notes_on_the_results": {"notes": ["Within 1.5 eV of the Fermi level the density of states, per eV and atom and averaged over about 0.1 eV, is highest (1.49) at −0.55 eV. Within 1.5 eV of the Fermi level it is lowest (0.32) at +0.75 eV."]}, "run_times": {"this_property": ["Our DFT code, r²SCAN single point with density of states (6 atoms, 972 k-points, 5,376-point k-mesh for the density of states): 23 s on 16 vCPUs (AMD EPYC)."]}}